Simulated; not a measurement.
{"formula": "K2CeCdS4", "space_group": "P2/m", "property": "relaxed structure and formation energy", "method": {"name": "r²SCAN+rVV10", "program": "dft", "known_error": "On compounds with a large volume per atom in our tests, it missed measured formation enthalpies by 0.06 eV per atom and volumes by 1.7% on average. Its competing phases and elements may have used any of our builds. Put on one zero, their energies agreed within 0.13 meV per atom in nine of ten, but about one magnetic run in fifty ended in another state."}, "notes": ["A learned potential took the relaxation's first steps, and DFT finished it. No distortion of lower symmetry was looked for, except any that an order of spins or orbitals brings, so the crystal may be unstable against one.", "The hull is built from a list of measured and predicted phases of these elements, in the same method. Most of those were relaxed by a learned potential and then loosely by DFT, which in a few left the potential's cell as it was.", "A label such as K1 counts that element's sites, in the structure's order.", "The formation energy is relative to bcc K, fcc Ce, hcp Cd and orthorhombic S₈.", "Our list of phases has no other structure of this formula, so none was compared.", "r²SCAN leaves the 4f electron of trivalent Ce at the Fermi level, which can make an insulator a metal. A partly filled 4f shell has several states in r²SCAN, and a calculation can end in one that is up to 0.1 eV per atom above the lowest."], "caution": "Some of these results are doubtful; see the notes after them.", "values": {"formation_energy_eV_per_atom": -1.556, "energy_above_hull_meV_per_atom": 26, "cohesive_energy_eV_per_atom": 4.03, "band_gap_eV": 1.03, "gap_is_direct": true, "least_direct_gap_eV": 1.03, "density_g_per_cm3": 3.75, "volume_Å3_per_atom": 25.39, "magnetic_order": "none", "dimensions_of_bonding": 3, "is_polar": false, "nearest_neighbours_Å": {"Ce–S": 2.72, "Cd–S": 2.74, "K–S": 3.1}, "neighbours": {"K1": "6 S (2 at 3.10 and 4 at 3.17 Å) [KS₆ octahedron, angles 77 to 103°]", "K2": "6 S (4 at 3.15 and 2 at 3.22 Å) [KS₆ octahedron, angles 79 to 101°]", "Ce": "6 S (2 at 2.72 and 4 at 2.75 Å) [CeS₆ octahedron, angles 84 to 96°]", "Cd": "6 S (4 at 2.74 and 2 at 2.83 Å) [CdS₆ octahedron, angles 84 to 96°]", "S1": "2 Ce at 2.75 Å, 1 Cd at 2.83 Å and 3 K (1 at 3.10 and 2 at 3.15 Å)", "S2": "1 Ce at 2.72 Å, 2 Cd at 2.74 Å and 3 K (2 at 3.17 and 1 at 3.22 Å)"}, "shortest_distances_of_other_pairs_Å": {"K–K": 3.98, "Ce–Cd": 3.98}, "lowest_mixture_of_other_formulas": [{"formula": "K2CeS3", "space_group": "C2/m", "share_of_atoms": 0.75, "formation_energy_eV_per_atom": -1.848, "structure_is_from": "Alexandria"}, {"formula": "CdS", "space_group": "P6_3mc", "share_of_atoms": 0.25, "formation_energy_eV_per_atom": -0.786, "structure_is_from": "the Materials Project"}], "energy_above_that_mixture_meV_per_atom": 26}, "structure": {"cell": {"a": 6.848, "b": 4.078, "c": 7.679, "beta": 108.71}, "sites": [["K", "1a", 0, 0, 0], ["K", "1e", 0.5, 0.5, 0], ["Ce", "1f", 0, 0.5, 0.5], ["Cd", "1g", 0.5, 0, 0.5], ["S", "2m", 0.2274, 0, 0.7097], ["S", "2n", 0.264, 0.5, 0.3006]], "relaxed_in": "r²SCAN+rVV10", "before_relaxation": {"source": "a calculated one from the Alexandria database", "space_group": "P2/m", "cell": {"a": 6.983, "b": 4.103, "c": 7.77, "beta": 108.96}, "sites": [["K", "1a", 0, 0, 0], ["K", "1e", 0.5, 0.5, 0], ["Ce", "1f", 0, 0.5, 0.5], ["Cd", "1g", 0.5, 0, 0.5], ["S", "2m", 0.2215, 0, 0.7088], ["S", "2n", 0.2645, 0.5, 0.3043]]}}, "notes_on_the_results": {"notes": ["Through its 6 S, Ce shares edges with 2 Ce and 4 Cd. Through its 6 S, Cd shares edges with 4 Ce and 2 Cd. That count leaves out K.", "No moments survive from a start with parallel spins.", "The band gap is direct, at the zone-boundary point k = (0.5, 0, 0). The conduction bands are as low at the zone-boundary point k = (0, 0, 0.5), to within 0.01 eV. Here k is in the reciprocal axes of the conventional cell.", "At its size, the gap in r²SCAN+rVV10 is typically 20 to 40% too narrow, by our tests, and can be under half the real one.", "Its Ce comes out tetravalent, with no moment, which is doubtful in a compound without N, O, F or Cl: in our tests Ce was trivalent in all 30 such compounds that had a gap and a measured structure, though most of their formulas ask for that. So the real crystal, if it exists, may have moments on Ce, and then a narrower gap or none, whatever the method's usual error."]}, "run_times": {"relaxation_and_ground_state": ["The learned potential PET-MAD, first guess at the structure, which DFT may not use (8 atoms): 12 s on 4 vCPUs (AMD EPYC).", "r²SCAN+rVV10 single point, 2 runs (8 atoms): 14 s (50 k-points, spin-polarised) and 18 s (200 k-points) on 4 vCPUs (Intel Xeon).", "r²SCAN+rVV10 relaxation (8 atoms, 50 k-points, 6 steps): 29 s on 4 vCPUs (Intel Xeon).", "r²SCAN+rVV10 single point with band energies (8 atoms, 50 k-points, bands at 103 k-points): 12 s on 16 vCPUs (Intel Xeon).", "r²SCAN+rVV10 single point with band energies (8 atoms, 50 k-points, bands at 33 k-points): 12 s on 4 vCPUs (Intel Xeon).", "Together these used 8.9 vCPU-minutes."]}}